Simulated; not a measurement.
{"formula": "La2Pd4ZnAl3", "space_group": "P-4m2", "property": "electric field gradients and quadrupole couplings", "method": {"name": "r²SCAN", "program": "our DFT code", "known_error": "In our tests on 74 crystals, 83 quadrupole couplings of various elements lay typically 10% from the measured ones, and within 25% four times in five, though small ones can be far off."}, "notes": ["The gradients are for atoms at rest. Vzz is the tensor's principal value of largest size. A coupling is the size of eQVzz/h, for the isotope's tabulated quadrupole moment Q (Stone, IAEA, INDC(NDS)-0833, 2021). A site's number counts its element's sites in the structure's order."], "caution": "Some of these results are doubtful; see the notes after them.", "values": {"sites": {"La": {"Vzz_1e21_V_per_m2": -3.69, "asymmetry": 0.08, "isotope": "139La", "quadrupole_coupling_size_MHz": 18.4, "highest_NQR_line_MHz": 3.93}, "Pd1": {"Vzz_1e21_V_per_m2": 7.06, "asymmetry": 0.0, "isotope": "105Pd", "quadrupole_coupling_size_MHz": 113, "highest_NQR_line_MHz": 33.8}, "Pd2": {"Vzz_1e21_V_per_m2": 5.93, "asymmetry": 0.0, "isotope": "105Pd", "quadrupole_coupling_size_MHz": 94.7, "highest_NQR_line_MHz": 28.4}, "Pd3": {"Vzz_1e21_V_per_m2": 4.13, "asymmetry": 0.1, "isotope": "105Pd", "quadrupole_coupling_size_MHz": 66.0, "highest_NQR_line_MHz": 19.8}, "Zn": {"Vzz_1e21_V_per_m2": 4.08, "asymmetry": 0.0, "isotope": "67Zn", "quadrupole_coupling_size_MHz": 12.0, "highest_NQR_line_MHz": 3.61}, "Al1": {"Vzz_1e21_V_per_m2": -0.44, "asymmetry": 0.0, "Vzz_axis": "along c", "isotope": "27Al", "quadrupole_coupling_size_MHz": 1.56, "highest_NQR_line_MHz": 0.469}, "Al2": {"Vzz_1e21_V_per_m2": -0.61, "asymmetry": 0.03, "Vzz_axis": "along c (towards a neighbouring Pd)", "isotope": "27Al", "quadrupole_coupling_size_MHz": 2.17, "highest_NQR_line_MHz": 0.652}}}, "structure": {"cell": {"a": 4.434, "c": 10.004}, "sites": [["La", "2g", 0, 0.5, 0.25], ["Pd", "1a", 0, 0, 0], ["Pd", "1b", 0.5, 0.5, 0], ["Pd", "2g", 0, 0.5, 0.6296], ["Zn", "1c", 0.5, 0.5, 0.5], ["Al", "1d", 0, 0, 0.5], ["Al", "2g", 0, 0.5, 0.8806]], "relaxed_in": "r²SCAN", "starting_structure": "a calculated one from the Alexandria database"}, "ground_state": {"method": "r²SCAN", "program": "our DFT code", "energy_above_hull_meV_per_atom": 13, "magnetic_order": "none"}, "notes_on_the_results": {"notes": ["By Löwdin's projections, Al1's p orbital along the axis of Vzz holds 0.78 electrons, and the two across it 0.84 each on average; Al2's p orbital along the axis of Vzz holds 0.78 electrons, and the two across it 0.74 each on average. These counts move charge from anions to cations, so they compare only between sites with like neighbours, and to about 0.03 electron. In our tests an imbalance of under 0.2 electron followed the gradient poorly.", "The gradient at Pd1, Pd2 and Pd3 is what is left of large parts that cancel. In our repeats of gradients over 0.3 × 10²¹ V/m² that passed our other checks, our DFT code's and VASP's sizes differed by over a quarter at 3 of 36 sites of Pd and 12 of 55 of Pt.", "At La, Pd1, Pd2, Pd3 and Zn, a coarser mesh of k-points may change the gradient by up to a quarter, or by 0.04 × 10²¹ V/m² where it is small."]}, "run_times": {"this_property": ["Our DFT code, r²SCAN single point with electric field gradients, 2 runs (10 atoms): 16 s (968 k-points) and 25 s (2,028 k-points) on 16 vCPUs (AMD EPYC).", "Our DFT code, r²SCAN single point (10 atoms, 432 k-points): 42 s on 4 vCPUs (AMD EPYC).", "Together these used 14 vCPU-minutes."]}}